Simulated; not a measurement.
{"formula": "LiClO4·3H2O", "space_group": "P6_3mc", "property": "second-order optical susceptibility", "method": {"name": "r²SCAN perturbation theory to third order, for the electrons at low frequency with the ions held, on the structure from r²SCAN+rVV10", "program": "The DFT code, with our own scripts for the figures over directions", "known_error": "In our tests on 17 crystals with gaps over 1.5 eV in r²SCAN, a main entry was typically 15% from the one measured with infrared light and at worst 3 times it, in NaNO₂, and small entries were far rougher."}, "notes": ["The response has local fields but no excitons, and keeps r²SCAN's own gap, which is about 6.4 eV on its k-mesh, though a mesh can miss the band edges.", "d is half of χ⁽²⁾, in Voigt's notation with x along a and z along c. Symmetry, and Kleinman's at low frequency, gives the entries that aren't listed, and all change sign in the inverted crystal.", "A powder's d is Kurtz and Perry's root mean square over orientations, which ignores phase matching. The largest d is a size, without its sign.", "Miller's ratio is the powder's d over the cube of the mean linear susceptibility.", "The groups that contain hydrogen are held in one orientation here. In a real crystal such groups often turn or are disordered, which can average their share of the effect away.", "The remaining notes are on the crystal's structure and ground state.", "The gap in r²SCAN+rVV10 is typically 20 to 30% too narrow, by our tests."], "values": {"powder_d_pm_per_V": 0.28, "largest_d_with_pump_and_harmonic_polarised_alike_pm_per_V": 0.34, "light_polarised_for_that_d": "along c", "d_pm_per_V": {"d33": -0.34, "d31": 0.29}, "refractive_indices_for_light_polarised": {"across c": 1.522, "along c": 1.474}, "miller_ratio_pm_per_V": 0.137}, "measured": ["Measured: refractive index 1.482 (H4_18, at 589 nm, in the basal plane).", "Measured: refractive index 1.447 (H4_18, at 589 nm, along c).", "Measured: refractive index 1.482 (powder, at 589 nm, in the basal plane, grain immersion in white light).", "Measured: refractive index 1.448 (hexagonal, single crystal, at 589 nm, along c).", "Measured: refractive index 1.49 (hexagonal, at 532 nm, in the basal plane).", "Measured: refractive index 1.4384 (hexagonal, single crystal, at 589 nm, along c, 298 K)."], "structure": {"cell": {"a": 7.566, "c": 5.254}, "sites": [["Li", "2a", 0, 0, 0], ["H", "12d", 0.0653, 0.3345, 0.2561], ["Cl", "2b", "1/3", "2/3", 0.7268], ["O", "2b", "1/3", "2/3", 0.4525], ["O", "6c", 0.1227, 0.8773, 0.2499], ["O", "6c", 0.4375, 0.5625, 0.8218]], "relaxed_in": "r²SCAN+rVV10", "starting_structure": "a measured one from the Crystallography Open Database"}, "ground_state": {"method": "r²SCAN+rVV10", "program": "dft", "energy_above_hull_meV_per_atom": 9, "magnetic_order": "none"}, "notes_on_the_results": {"notes": ["The remaining notes are on the crystal's structure and ground state.", "Its volume ends 7% smaller than in the measured structure from which it began. The calculation leaves out thermal and zero-point expansion."]}, "run_times": {"this_property": ["r²SCAN DFPT Raman tensors and χ⁽²⁾ with their ground state (30 atoms, 12 k-points, 36-point k-mesh for the density and further k-points of its own for the field's response): 42 s on 16 vCPUs (AMD EPYC)."]}}